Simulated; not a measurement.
{"formula": "CaAs", "space_group": "P-62m", "property": "point defect", "of": {"defect": "S on As's site", "site": ["As", "4h", "1/3", "2/3", 0.2171]}, "method": {"name": "HSE06 supercell at one k-point, with the atoms held where r²SCAN+rVV10 left them after a search in PBEsol, and corrected for its size", "program": "VASP 6.6.1, with our DFT code for the band gap and the permittivities, and pydefect 0.10.1 for the correction", "known_error": "Twenty donors' levels were 0.13 eV from measured ones on average, but the eight deeper than 0.1 eV were 0.3 off and the worst 1.2; those tests had no host whose gap r²SCAN closes."}, "notes": ["Only the nearest neighbours are listed, so longer bonds may be left out."], "caution": "Some of these results are doubtful; see the notes after them.", "values": {"host_band_gap_eV": 0.39, "stable_charges": null, "transition_levels": [{"charges": "0/-1", "above_valence_band_eV": null, "below_conduction_band_eV": null}]}, "structure": {"cell": {"a": 7.831, "c": 5.884}, "sites": [["Ca", "3f", 0.3156, 0, 0], ["Ca", "3g", 0.6496, 0, 0.5], ["As", "2e", 0, 0, 0.2879], ["As", "4h", "1/3", "2/3", 0.2171]], "relaxed_in": "r²SCAN+rVV10", "starting_structure": "a measured one from the Crystallography Open Database"}, "ground_state": {"method": "r²SCAN+rVV10", "program": "our DFT code", "energy_above_hull_meV_per_atom": 0, "magnetic_order": "none"}, "notes_on_the_results": {"notes": ["Charges from +1 to −1 were calculated, in a supercell of 48 atoms whose images lie 9.8 Å apart. There, at one mean-value k-point, away from Γ, VASP relaxed eleven defect structures with PBEsol, and then, with r²SCAN+rVV10, the best at each charge that the defect held. A relaxation stops, often at its first step in the second functional, once it is predicted to gain under 4 meV more in the first or 8 meV in the second, and that gain is counted. One that runs out of steps may have up to 50 meV left. The size correction (after Kumagai and Oba) uses a static permittivity of 9.9 to 18.8 by axis. That permittivity may not be converged. Of two sites it is on the one that is lowest at a charge of +1, by 0.72 eV in PBEsol. Its other charges were started only there, and on another site its levels may differ.", "VASP then ran HSE06 on two of the defect's structures and on the perfect cell, with the atoms held. Those are the states that were stable in r²SCAN or might become so, and the hybrid hasn't tested any other charge. The valence-band top is the perfect cell's highest level, moved by r²SCAN's step from its k-point to the true top, and the gap of 0.4 eV is HSE06's by our DFT code.", "As the Fermi level rises through the gap, the defect's charge seems to go from 0 to −1. (0/−1) isn't settled, and came out shallow: no deeper state of its hole was found, and a hydrogen-like model with a calculated band mass of 0.51 free-electron masses binds it by roughly 0.046 eV. No positive state was found to be stable in the gap.", "Counting from the valence-band top, the study from r²SCAN+rVV10's energies, in the same gap, has (0/−1) shallow, about 0.046 eV from the valence-band top by a hydrogen-like model. Not all of that study's levels are settled.", "At a charge of −1, it has 6 Ca at 2.86 to 2.89 Å and 2 As at 3.08 Å, where As had 1 As at 2.56 Å and 6 Ca at 2.97 to 3.04 Å.", "In HSE06 some of the charge is in a band at a charge of 0, so that state is left out.", "These further numbers aren't settled. A state at a charge of 0 isn't counted, since some of the charge is in a band. If it is counted, then by HSE06's own states, at 0 and −1, (0/−1) lies 0.08 eV inside the valence band. The energy of so spread a hole depends on the cell. At its one k-point, the perfect crystal's highest filled level lies 0.29 eV below the valence-band top, and the hole gains up to 0.10 eV by exchange with itself.", "The study in r²SCAN has this doubt. By a count of its electrons it could be a donor, but no run at a positive charge gave a state that is counted. r²SCAN's valence band lies above HSE06's, and may cover a donor level. So any level near that band may be wrong, and a positive charge may be stable.", "The remaining notes are on the crystal's structure and ground state.", "Learned potentials relaxed some other structures of this formula and put them higher, and DFT didn't calculate them, so one may still be lower.", "In r²SCAN+rVV10, a gap as narrow as this crystal's is often half the real one, or less."]}, "run_times": {"this_property": ["Our DFT code, r²SCAN single point, 2 runs (12 atoms): 14 s (36 k-points) and 25 s (441 k-points) on 4 vCPUs (AMD EPYC).", "Our DFT code, r²SCAN single point with band energies (12 atoms, 96 k-points, bands at 65 k-points): 18 s on 16 vCPUs (AMD EPYC).", "Our DFT code, r²SCAN single point with band energies, 2 runs (12 atoms, 96 k-points): 14 s (bands at 6 k-points) and 22 s (bands at 12 k-points) on 4 vCPUs (AMD EPYC).", "Our DFT code, HSE06 single point with band energies (12 atoms, 80 k-points, bands at 2 k-points): 1.9 min on 16 vCPUs (Intel Xeon).", "Our DFT code, r²SCAN single point with band energies (12 atoms, 80 k-points, bands at 4 k-points): 22 s on 4 vCPUs (Intel Xeon).", "Our DFT code, r²SCAN DFPT Γ-point phonons, permittivity and Born charges with their ground state (12 atoms, 96 k-points, 1,400-point k-mesh for the density and further k-points of its own for the field's response): 6.0 min on 16 vCPUs (Intel Xeon).", "pydefect, finite-size charge corrections, 11 runs: 2 to 3 s each on 4 vCPUs (AMD EPYC), summing to 23 s.", "Its runs, timed or not, include those on the perfect crystal, and the semilocal search for the defect's structures."]}}